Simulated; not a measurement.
{"material": "amorphous Ti₆₂Bi₁₇Te₂₁ oxide", "nominal_atomic_percent": {"Bi": 5.83, "O": 65.69, "Te": 7.2, "Ti": 21.27}, "how_its_cells_were_made": "The learned potential PET-MAD-S 1.6 cooled 6 melts of about 99 atoms (starting temperature 3000 to 3300 K) at 65 to 73 K/ps, with its pressure corrected to DFT's, to 45% of their starting temperature, and then to 300 K in a few ps. VASP, in r²SCAN+rVV10 without spin, then relaxed each glass's atoms and volume at 0 K. Springs kept the hot anions from pairing. So fast a quench leaves more disorder than a real glass has, and the composition may really crystallise or unmix.", "cell": "Number 6 of 6. One cell's values scatter about the glass's.", "atoms_in_the_cell": {"Bi": 4, "O": 64, "Te": 8, "Ti": 21}, "structure": {"method": "A learned potential's quench, last relaxed in r²SCAN+rVV10 by our DFT code.", "cubic_cell_side_angstrom": 10.814, "positions_angstrom": {"Bi": [[4.1, 10.12, 3.88], [2.68, 8.88, 7.18], [3.85, 3.62, 1.56], [5.4, 9.08, 0.06]], "O": [[5.63, 2.67, 0.56], [7.62, 4.19, 3.23], [9.87, 10.56, 0.84], [6.51, 3.41, 9.14], [4.65, 0.29, 10.72], [10.01, 2.38, 1.8], [2.48, 2.14, 0.39], [4.3, 1.99, 8.81], [7.38, 8.21, 1.2], [9.9, 1.8, 9.89], [1.47, 6.19, 9.36], [2.98, 2.06, 6.34], [6.03, 0.11, 8.15], [1.84, 10.39, 0.07], [4.27, 4.56, 10.2], [9.0, 0.06, 4.65], [7.88, 7.87, 6.66], [5.68, 5.14, 1.52], [1.19, 7.7, 1.6], [2.47, 4.04, 8.04], [5.32, 1.61, 5.67], [8.57, 10.43, 7.33], [4.43, 8.81, 1.97], [10.2, 6.32, 7.4], [5.16, 3.88, 6.92], [1.28, 6.01, 3.87], [1.35, 9.87, 5.93], [1.53, 1.77, 8.89], [0.01, 3.77, 8.37], [7.71, 0.83, 2.27], [3.69, 7.74, 10.63], [8.41, 2.25, 7.58], [3.23, 1.13, 2.97], [1.65, 3.29, 2.65], [6.96, 6.9, 3.66], [0.02, 1.22, 6.72], [5.17, 3.35, 3.53], [5.1, 5.32, 5.01], [10.7, 10.26, 8.88], [3.15, 10.62, 8.38], [1.99, 6.36, 6.38], [10.05, 4.25, 3.69], [10.65, 4.95, 1.12], [3.95, 6.14, 2.95], [8.15, 5.58, 1.04], [0.78, 1.48, 4.29], [4.17, 6.05, 8.2], [6.3, 10.34, 4.07], [4.2, 7.48, 5.79], [7.85, 4.88, 6.8], [2.9, 4.29, 4.8], [0.71, 4.0, 6.06], [0.45, 9.76, 3.44], [2.55, 8.06, 3.72], [7.79, 8.64, 9.47], [7.51, 0.78, 10.3], [10.32, 7.93, 5.15], [8.11, 3.21, 0.6], [9.65, 7.42, 2.61], [4.11, 10.09, 6.14], [6.93, 5.93, 9.74], [5.53, 8.34, 7.91], [2.51, 5.76, 0.83], [9.9, 6.95, 10.34]], "Te": [[5.51, 6.67, 6.96], [1.4, 1.42, 2.44], [0.57, 2.98, 10.03], [7.45, 1.02, 4.15], [0.17, 9.53, 10.55], [9.07, 6.6, 5.92], [8.28, 3.94, 8.34], [8.02, 8.29, 2.99]], "Ti": [[5.96, 1.57, 9.95], [0.52, 7.94, 3.56], [4.6, 0.75, 7.13], [0.61, 6.32, 0.41], [3.11, 7.42, 1.95], [3.21, 6.18, 4.69], [9.62, 0.83, 8.03], [0.94, 4.25, 4.17], [0.08, 10.74, 5.01], [1.42, 2.54, 7.02], [1.05, 5.42, 7.51], [6.12, 5.11, 3.35], [4.48, 3.34, 5.25], [3.26, 6.13, 9.93], [8.12, 6.99, 10.64], [9.15, 4.14, 2.06], [8.78, 1.34, 0.84], [7.24, 9.29, 7.94], [6.72, 4.42, 0.18], [4.26, 3.84, 8.43], [2.96, 0.75, 9.95]]}}, "density": {"method": "The volume that VASP's r²SCAN+rVV10 gave after the learned potential's quench.", "known_error": "It was 4% from the measured density (root mean square) in 45 oxide glasses and dense films.", "g_per_cm3": 5.1}, "thermal_conductivity": {"method": "Calculated by the harmonic theory of Allen and Feldman, in r²SCAN+rVV10 without spin, by our plane-wave PAW DFT code. That relaxed the cell's atoms again at its volume, to 0.003 eV/Å, and found its force constants by perturbation theory, at 500 eV and Γ. They were interpolated to 4×4×4 wavevectors, with the long-ranged forces of the Born charges. A mode's diffusivity sums its couplings to the others by the heat flux, and we gave that sum's delta function a Gaussian's standard deviation of 1.1 meV, which is four spacings of the lower half of the modes. The modes have Bose–Einstein statistics, and the structure is frozen at every temperature. Anharmonicity, the long free paths of sound waves, any electrons' heat and a film's interfaces are left out.", "known_error": "It usually reads low, and it failed its check on films. For about 55 bulk oxide glasses at room temperature, it gave a median 0.8 of the measured value, and 0.65 to 1.1 for eight in ten. About a quarter of those were measured as diffusivities, which we multiplied by our own heat capacities. For 19 oxide and nitride films the median was 0.8 too, but that range was 0.5 to 1.6, and it predicted the changes between one laboratory's films no better than assuming none. In–Zn and In–Ga–Zn oxides read 0.45 to 0.75, and no oxide of Hf or Zr could be checked. Other temperatures are nearly unchecked, and the cold values can be much lower still, as Si₃N₄'s was at 100 K.", "cautions": ["Some of these results are doubtful; see the notes after them."], "at_300_k_w_per_m_k": 0.844, "along_x_y_and_z_at_300_k_w_per_m_k": [0.931, 0.762, 0.838], "by_temperature_w_per_m_k": {"100 K": 0.413, "150 K": 0.576, "200 K": 0.695, "250 K": 0.781, "300 K": 0.844, "400 K": 0.924, "500 K": 0.969, "600 K": 0.997}, "notes_on_the_results": {"cautions": ["In this cell, some interpolated modes away from Γ are imaginary, and are left out."]}}, "dielectric_response": {"method": "Perturbation theory in r²SCAN+rVV10 by our DFT code, on a shifted 2×2×2 mesh, with the ions' part from the harmonic modes at Γ. One soft mode can dominate that part in a cell.", "known_error": "These weren't themselves checked against measurements. In 356 oxide cells both constants were a median 2% above those of a method in VASP, whose static constant erred by about 25% against measured oxides. That one was 1.6 to 1.8 times too high for five of nine films with much La or Zr, and only 0.4 to 0.6 of the four highest measured constants, those of Nb₂O₅, SrTa₂O₆, LaLuO₃ and a bismuth borate.", "electronic_dielectric_constant": 5.33, "static_dielectric_constant": 26.8, "mean_born_charges_e": {"Bi": 4.76, "O": -2.56, "Te": 4.38, "Ti": 5.22}}, "run_times": ["r²SCAN+rVV10 relaxation, perturbation theory with a field and Allen–Feldman sums in our DFT code (97 atoms): 651 s on 16 vCPUs (AMD EPYC)."]}